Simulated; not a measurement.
{"material": "amorphous In₅₆W₁₇Al₁₅Si₁₂ oxide", "nominal_atomic_percent": {"Al": 5.33, "In": 19.89, "O": 64.48, "Si": 4.26, "W": 6.04}, "how_its_cells_were_made": "The learned potential PET-MAD-S 1.6 cooled 6 melts of about 99 atoms (starting temperature 3100 to 3500 K) at 68 to 76 K/ps, with its pressure corrected to DFT's, to 45% of their starting temperature, and then to 300 K in a few ps. VASP, in r²SCAN+rVV10 without spin, then relaxed each glass's atoms and volume at 0 K. Springs kept the hot anions from pairing. So fast a quench leaves more disorder than a real glass has, and the composition may really crystallise or unmix.", "cell": "Number 5 of 6. One cell's values scatter about the glass's.", "atoms_in_the_cell": {"Al": 5, "In": 19, "O": 62, "Si": 4, "W": 6}, "structure": {"method": "A learned potential's quench, last relaxed in r²SCAN+rVV10 by our DFT code.", "cubic_cell_side_angstrom": 10.828, "positions_angstrom": {"Al": [[5.75, 10.21, 7.29], [7.58, 6.18, 2.23], [4.03, 2.47, 0.51], [8.12, 8.45, 5.91], [3.75, 5.43, 9.54]], "In": [[2.43, 7.44, 4.78], [1.34, 1.62, 1.73], [3.53, 10.24, 9.78], [0.5, 9.11, 7.44], [9.69, 4.07, 1.85], [7.48, 2.28, 6.68], [5.93, 8.28, 10.53], [6.44, 5.46, 7.04], [4.36, 3.41, 5.42], [6.55, 4.7, 10.68], [4.46, 2.32, 8.28], [8.43, 10.27, 8.64], [6.49, 3.02, 2.99], [1.07, 2.45, 7.32], [3.22, 7.47, 1.41], [8.69, 6.93, 8.67], [0.15, 9.46, 3.62], [3.69, 7.74, 7.73], [2.79, 10.54, 6.02]], "O": [[2.39, 5.32, 4.46], [0.15, 4.66, 7.36], [3.72, 0.28, 4.29], [1.56, 10.81, 0.27], [9.11, 2.51, 8.25], [4.12, 7.14, 3.41], [9.3, 9.21, 7.06], [4.55, 3.93, 10.14], [10.24, 5.58, 5.01], [4.6, 5.95, 8.07], [5.7, 2.34, 1.11], [0.74, 0.94, 3.65], [1.4, 7.91, 0.25], [5.82, 3.42, 7.27], [10.26, 9.45, 1.58], [9.27, 10.74, 3.72], [10.28, 2.2, 1.0], [5.63, 9.86, 2.75], [2.5, 9.15, 2.76], [7.86, 6.92, 6.74], [0.63, 3.82, 2.91], [2.58, 3.18, 1.21], [7.79, 8.54, 9.59], [7.6, 2.85, 10.38], [2.28, 9.08, 8.61], [2.05, 5.4, 9.1], [4.34, 0.47, 7.21], [0.61, 2.38, 9.38], [4.18, 9.23, 0.68], [3.18, 2.88, 3.8], [10.39, 9.59, 9.44], [3.59, 0.93, 1.65], [7.57, 4.41, 1.83], [7.66, 1.08, 2.09], [6.9, 6.69, 0.73], [4.3, 6.75, 10.56], [8.92, 2.76, 3.58], [2.43, 5.64, 1.74], [9.18, 8.03, 4.5], [6.16, 2.42, 4.86], [9.06, 1.11, 5.95], [8.84, 0.79, 10.29], [5.1, 9.14, 8.66], [6.72, 6.52, 3.66], [3.01, 3.07, 6.99], [9.33, 6.14, 2.58], [4.92, 4.64, 2.9], [6.71, 9.41, 6.14], [0.63, 7.36, 3.49], [5.07, 5.44, 5.37], [1.17, 9.17, 5.39], [6.87, 0.65, 7.96], [1.83, 6.82, 6.86], [1.14, 0.43, 7.06], [3.77, 8.65, 5.91], [7.36, 5.4, 8.95], [8.42, 4.16, 6.25], [9.72, 4.37, 10.49], [3.78, 1.41, 9.93], [6.31, 10.6, 10.71], [10.79, 2.98, 5.56], [10.72, 7.03, 8.48]], "Si": [[9.99, 4.36, 6.02], [1.02, 5.95, 7.99], [5.2, 5.99, 3.82], [10.02, 6.76, 3.94]], "W": [[2.37, 4.33, 2.97], [9.84, 1.46, 4.38], [9.73, 2.64, 9.92], [3.98, 10.33, 2.7], [0.47, 9.39, 0.15], [7.2, 1.19, 0.43]]}}, "density": {"method": "The volume that VASP's r²SCAN+rVV10 gave after the learned potential's quench.", "known_error": "It was 4% from the measured density (root mean square) in 45 oxide glasses and dense films.", "g_per_cm3": 5.92}, "thermal_conductivity": {"method": "Calculated by the harmonic theory of Allen and Feldman, in r²SCAN+rVV10 without spin, by our plane-wave PAW DFT code. That relaxed the cell's atoms again at its volume, to 0.003 eV/Å, and found its force constants by perturbation theory, at 500 eV and Γ. They were interpolated to 4×4×4 wavevectors, with the long-ranged forces of the Born charges. A mode's diffusivity sums its couplings to the others by the heat flux, and we gave that sum's delta function a Gaussian's standard deviation of 1.2 meV, which is four spacings of the lower half of the modes. The modes have Bose–Einstein statistics, and the structure is frozen at every temperature. Anharmonicity, the long free paths of sound waves, any electrons' heat and a film's interfaces are left out.", "known_error": "It usually reads low, and it failed its check on films. For about 55 bulk oxide glasses at room temperature, it gave a median 0.8 of the measured value, and 0.65 to 1.1 for eight in ten. About a quarter of those were measured as diffusivities, which we multiplied by our own heat capacities. For 19 oxide and nitride films the median was 0.8 too, but that range was 0.5 to 1.6, and it predicted the changes between one laboratory's films no better than assuming none. In–Zn and In–Ga–Zn oxides read 0.45 to 0.75, and no oxide of Hf or Zr could be checked. Other temperatures are nearly unchecked, and the cold values can be much lower still, as Si₃N₄'s was at 100 K.", "at_300_k_w_per_m_k": 0.616, "along_x_y_and_z_at_300_k_w_per_m_k": [0.651, 0.593, 0.605], "by_temperature_w_per_m_k": {"100 K": 0.361, "150 K": 0.464, "200 K": 0.534, "250 K": 0.582, "300 K": 0.616, "400 K": 0.66, "500 K": 0.685, "600 K": 0.7}}, "dielectric_response": {"method": "Perturbation theory in r²SCAN+rVV10 by our DFT code, on a shifted 2×2×2 mesh, with the ions' part from the harmonic modes at Γ. One soft mode can dominate that part in a cell.", "known_error": "These weren't themselves checked against measurements. In 356 oxide cells both constants were a median 2% above those of a method in VASP, whose static constant erred by about 25% against measured oxides. That one was 1.6 to 1.8 times too high for five of nine films with much La or Zr, and only 0.4 to 0.6 of the four highest measured constants, those of Nb₂O₅, SrTa₂O₆, LaLuO₃ and a bismuth borate.", "electronic_dielectric_constant": 3.71, "static_dielectric_constant": 13.1, "mean_born_charges_e": {"Al": 2.84, "In": 3.34, "O": -1.94, "Si": 3.35, "W": 4.92}}, "run_times": ["r²SCAN+rVV10 relaxation, perturbation theory with a field and Allen–Feldman sums in our DFT code (96 atoms): 528 s on 16 vCPUs (AMD EPYC)."]}